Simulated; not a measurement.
{"formula": "ZrTiCuZn", "space_group": "Pma2", "property": "plasma frequency and Fermi velocity", "method": {"name": "r²SCAN", "program": "The DFT code and BoltzTraP2 26.3.1", "known_error": "In our tests on 28 metals, its plasma frequencies missed the measured ones by 13% in the median and were mostly too high, most of all in the magnets Fe and FeSn, at 1.7 and 2.6 times the measured."}, "notes": ["BoltzTraP2 interpolated the bands from 1738 irreducible k-points. The sums over the Fermi surface are at 300 K, without spin–orbit coupling. The plasma frequency is Drude's, unscreened. All electrons are taken to have one mean free path λ, which isn't calculated. Correlations that make electrons heavier are left out.", "These are the figures of the magnetic order that is given, and can change much with that order.", "The remaining notes are on the crystal's structure and ground state.", "r²SCAN can give a metal moments that are too large, or that the real one lacks, and can choose the wrong order."], "caution": "The crystal's structure or ground state is in some doubt; see the notes after the results.", "structure": {"cell": {"a": 4.451, "b": 4.571, "c": 6.425}, "sites": [["Zr", "2c", 0.25, 0.2374, 0], ["Ti", "2c", 0.25, 0.2142, 0.4804], ["Cu", "2c", 0.25, 0.6958, 0.277], ["Zn", "2c", 0.25, 0.7158, 0.7146]], "relaxed_in": "r²SCAN", "starting_structure": "a calculated one from the Alexandria database"}, "values": {"plasma_frequency_eV": 2.06, "rms_fermi_velocity_1e5_m_per_s": 2.12, "resistivity_times_mean_free_path_1e-16_ohm_m2": 27.4, "lowest_plasma_frequency_eV": 2.03, "highest_plasma_frequency_eV": 2.11, "resistivity_times_mean_free_path_along_best_axis_1e-16_ohm_m2": 23.8, "resistivity_times_mean_free_path_along_worst_axis_1e-16_ohm_m2": 30.0, "spin_polarisation_of_current_percent": -11}, "ground_state": {"method": "r²SCAN", "program": "dft", "energy_above_hull_meV_per_atom": 55, "magnetic_order": "ferromagnetic", "kind_of_order_is_decided_in_this_method": false}, "notes_on_the_results": {"notes": ["The plasma frequency is 2.11 eV along c, 2.05 along a and 2.03 along b, with a root mean square of 2.06.", "The resistivity times λ is 23.8 × 10⁻¹⁶ Ω m² along c, 29.1 along b and 30.0 along a, with a harmonic mean of 27.4.", "The mean plasma frequency is 1.38 eV for the majority spin and 1.53 eV for the minority spin, which add in squares. In these sums the two spins have 0.21 and 0.38 states per eV and atom, with root-mean-square velocities of 2.38 and 1.96 × 10⁵ m/s. With one relaxation time, the current's spin polarisation is 11%, in favour of the minority spin.", "The remaining notes are on the crystal's structure and ground state.", "The crystal's relaxation began in space group P4mm with 4 atoms in the primitive cell, and didn't keep that symmetry.", "The magnetic order is undecided, since the lowest states are too close to rank with confidence."]}, "run_times": {"this_property": ["r²SCAN single point with band energies, 9 runs (8 atoms, 672 k-points, spin-polarised): from 31 s (bands at 108 k-points) to 62 s (bands at 320 k-points) on 16 vCPUs (AMD EPYC), summing to 6.4 min.", "BoltzTraP2, band interpolation and Boltzmann transport, 4 runs (8 atoms, 13 bands): from 5 s (108 irreducible k-points) to 20 s (1,738 irreducible k-points) on 4 vCPUs (AMD EPYC), summing to 38 s.", "Together these used 1.8 vCPU-hours."]}}